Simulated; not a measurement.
{"material": "amorphous SiO₂/largely crystalline HfO₂ with an oxide layer of 50% Hg and 50% Lu", "family": "dipole layers between amorphous silica and largely crystalline hafnia", "design": {"dopant": "Lu", "codopant": "Hg", "share": 50}, "added_cations_1e14_per_cm2": {"Hg": 3.63, "Lu": 3.63}, "method": "Learned potentials made this structure. NEP89 quenched the two films, and PET-MAD relaxed them, and then, with every mass set to 25 u, melted the middle of the stack at 5000 K, held it at 3200 K for 4.5 ps, cooled it to 1400 K in 9 ps and then to 100 K, and relaxed it. r²SCAN at 500 eV (PAW, Γ point, dipole correction) then relaxed it for up to 12 steps, towards 0.12 eV/Å. Atoms tagged 0 stayed where the potentials put them, and those tagged 2 moved as one body. The undoped stacks' and crystalline oxides' values were calculated beforehand in the DFT code, with the same PAW files. A threshold shift is the vacuum step of a blank, which is the same stack with a layer of HfO₂, less this stack's.", "check_against_measurements": "This method missed its check: for six elements, differences between mean shifts were 0.32 V off, where 0.25 was allowed and predicting no change gives 0.44. That supports a large change's direction, and not its size. The other quantities are unchecked. No measured shift was compared for Hg. No measured shift was compared for Lu.", "limits": "There is no silicon channel, gate metal or fixed charge, and the layer was put at the interface by hand. The potentials have no explicit long-range electrostatics. PET-MAD's energies favour large dipoles more than r²SCAN's do, so it probably exaggerates differences between layers. The slab's free faces can set its gap. The melt's height is fixed by an assumed volume for each oxide, which the added thickness mostly repeats.", "note": "This is one small glass. Its step scatters from glass to glass by 0.6 to 1.2 V, depending on the layer, so only the mean of many is a prediction. A state's shares are as the DFT code divides it among the atoms, and another division would give other shares.", "zero_of_the_shifts": "The blank only adds HfO₂ to HfO₂, which should shift nothing, yet its vacuum step lies 0.26 ± 0.05 V from that of the stack with no layer, for an unknown cause. So the zero of these shifts is unsure by about that much, and those from the blank were mostly more negative than the measured ones.", "r2SCAN": {"vacuum_step_hafnia_less_silica_eV": -0.473, "slab_gap_eV": 1.702, "highest_filled_state_shares": {"O": 0.95, "Si": 0.0, "Hf": 0.05, "Lu": 0.0, "Hg": 0.0}, "lowest_empty_state_shares": {"O": 0.45, "Si": 0.04, "Hf": 0.0, "Lu": 0.01, "Hg": 0.5}, "threshold_shift_V": -1.385, "largest_force_left_eV_per_angstrom": 0.694, "dopants": {"Hg": {"effective_coordination_number": 2.85, "oxygen_bond_angstrom": 2.157, "share_of_its_oxygens_on_Si": 0.64, "share_of_its_oxygens_on_Hf": 0.36}, "Lu": {"effective_coordination_number": 4.7, "oxygen_bond_angstrom": 2.146, "share_of_its_oxygens_on_Si": 0.71, "share_of_its_oxygens_on_Hf": 0.41}}, "Si_O_Si_bridges": 40, "oxygens_on_one_Si": 16, "O_O_bonds": 0}, "structure_from_the_learned_potentials": {"cell_angstrom": [10.5, 10.5, 29.0], "elements": "O O Si O Si O O O O O Si Si O O O O O O O Si O O Si O O O O O Si O O O O Si O Si O Si O O Si O O O Si O O O Si O Si Si Si Si Si O O O O O O O O O Si Si Si Si O Si O Si Hf O O O Hf Hf O O O O O O Hf Hf O O O O O O O O O O O O O O O Hf Hf O O Hf Hf O O Hf Hf O O O Hf O O Hf Hf Hf O Hf O O O O O Hf O O Hf Hf O Hf O O O O Hf Hf O O Hf Hf O O O O O Lu Hg Hg O Lu O Hg Lu O O Lu O Hg", "tags": "000100110111100000111011001101010000010101100100101111111100111110000000112212212121222121111221222222112111122221221122112121122211211112121112111111111111111111", "positions_angstrom": [[3.497, 2.172, 6.218], [4.709, 10.22, 8.545], [0.591, 2.062, 8.58], [7.414, 2.535, 9.022], [2.102, 1.363, 6.228], [1.678, 7.81, 5.12], [0.708, 0.048, 11.373], [1.38, 6.941, 13.794], [9.574, 1.588, 8.236], [8.673, 0.692, 10.572], [6.904, 3.917, 9.62], [8.217, 5.801, 11.443], [5.742, 3.595, 10.696], [1.025, 2.388, 5.563], [9.637, 4.157, 6.311], [4.038, 8.484, 5.772], [7.383, 0.137, 8.187], [5.687, 0.768, 6.378], [4.818, 8.114, 10.879], [0.773, 7.591, 15.224], [9.324, 6.661, 10.563], [10.448, 8.305, 8.853], [4.486, 1.02, 9.527], [8.11, 4.496, 10.51], [1.365, 6.654, 7.501], [8.922, 6.267, 7.932], [7.714, 8.181, 9.189], [2.343, 7.804, 9.782], [2.509, 8.99, 5.878], [9.063, 9.035, 11.814], [2.26, 10.498, 5.353], [3.06, 0.938, 10.27], [4.19, 7.248, 8.149], [8.236, 1.189, 9.055], [9.948, 6.637, 5.585], [6.011, 10.142, 7.519], [7.526, 5.428, 5.891], [3.889, 7.304, 9.729], [5.747, 3.474, 6.293], [4.48, 6.388, 13.141], [4.978, 2.168, 6.833], [8.758, 5.685, 12.925], [0.848, 2.25, 10.146], [4.911, 2.234, 8.476], [9.001, 5.64, 6.44], [6.699, 6.46, 11.552], [5.216, 6.1, 6.253], [1.629, 1.094, 7.777], [1.721, 1.318, 11.147], [0.963, 3.523, 7.94], [5.085, 6.584, 11.713], [9.088, 7.396, 9.1], [5.805, 2.361, 11.786], [3.208, 2.466, 13.626], [5.49, 7.883, 16.236], [4.191, 5.893, 10.485], [9.692, 7.995, 15.094], [2.033, 2.06, 12.512], [6.573, 4.87, 8.346], [2.074, 9.091, 7.431], [7.169, 2.117, 12.523], [5.585, 0.986, 10.762], [9.578, 0.59, 13.384], [4.532, 2.629, 12.684], [9.616, 0.077, 11.86], [6.244, 4.941, 6.739], [4.938, 7.596, 6.781], [1.471, 7.997, 8.426], [6.199, 8.6, 7.053], [1.042, 6.544, 5.902], [1.518, 5.007, 5.618], [0.704, 3.779, 6.338], [9.783, 8.922, 19.662], [6.268, 5.19, 18.416], [6.321, 6.482, 22.064], [9.821, 3.959, 21.875], [6.34, 3.715, 19.758], [8.071, 5.366, 22.357], [8.067, 9.246, 23.81], [9.843, 7.461, 18.163], [6.321, 3.957, 21.873], [1.366, 9.072, 15.372], [2.821, 6.481, 22.066], [9.838, 10.198, 18.12], [4.57, 5.367, 22.356], [1.069, 0.119, 22.342], [8.074, 6.807, 23.877], [8.05, 2.585, 19.923], [9.82, 1.238, 22.056], [2.899, 3.876, 14.323], [9.918, 4.932, 18.197], [6.236, 2.359, 18.185], [7.963, 7.816, 19.766], [4.568, 9.246, 23.814], [4.571, 6.806, 23.88], [1.088, 5.137, 20.196], [6.318, 9.21, 21.861], [4.569, 3.993, 23.826], [9.821, 6.484, 22.055], [4.568, 1.551, 23.871], [9.821, 9.213, 21.859], [6.321, 7.956, 23.447], [4.484, 6.307, 18.476], [4.589, 2.593, 20.138], [2.821, 9.207, 21.86], [8.131, 6.236, 18.375], [9.821, 3.652, 19.774], [9.817, 2.277, 18.213], [2.9, 2.279, 18.24], [1.07, 5.367, 22.355], [9.821, 7.954, 23.442], [1.071, 3.993, 23.827], [1.07, 1.55, 23.873], [4.628, 7.828, 19.896], [2.821, 7.956, 23.448], [2.82, 1.234, 22.055], [6.2, 7.7, 17.776], [4.601, 1.191, 18.706], [9.821, 2.7, 23.455], [6.32, 2.699, 23.453], [1.082, 2.599, 19.99], [1.06, 1.152, 18.451], [8.069, 3.992, 23.829], [4.558, 6.473, 16.288], [2.819, 3.957, 21.872], [4.488, 5.114, 20.232], [1.048, 7.842, 19.964], [4.569, 0.118, 22.341], [1.066, 6.806, 23.877], [6.32, 1.234, 22.059], [7.997, 1.098, 18.324], [2.813, 3.722, 19.743], [8.07, 1.551, 23.875], [2.803, 8.95, 19.714], [1.079, 10.36, 20.145], [8.156, 5.104, 20.182], [2.793, 7.563, 18.233], [1.069, 9.245, 23.813], [1.104, 6.38, 18.456], [8.07, 0.12, 22.342], [8.091, 10.338, 20.15], [6.236, 10.38, 18.29], [6.316, 8.977, 19.682], [2.82, 2.7, 23.451], [4.522, 9.13, 16.149], [8.088, 5.691, 16.458], [1.012, 0.985, 16.433], [6.53, 7.857, 15.026], [4.537, 10.359, 20.251], [8.112, 6.666, 14.72], [6.878, 9.294, 10.773], [8.34, 2.616, 14.195], [1.294, 6.449, 16.239], [9.906, 10.4, 15.626], [3.431, 1.244, 14.597], [9.439, 3.731, 16.239], [3.165, 5.834, 14.735], [8.23, 0.905, 16.351], [2.908, 10.327, 18.199], [2.872, 10.355, 15.966], [2.829, 5.046, 18.22], [0.088, 7.754, 12.414]]}, "structure_after_r2SCAN": {"cell_angstrom": [10.5, 10.5, 29.0], "elements": "O O Si O Si O O O O O Si Si O O O O O O O Si O O Si O O O O O Si O O O O Si O Si O Si O O Si O O O Si O O O Si O Si Si Si Si Si O O O O O O O O O Si Si Si Si O Si O Si Hf O O O Hf Hf O O O O O O Hf Hf O O O O O O O O O O O O O O O Hf Hf O O Hf Hf O O Hf Hf O O O Hf O O Hf Hf Hf O Hf O O O O O Hf O O Hf Hf O Hf O O O O Hf Hf O O Hf Hf O O O O O Lu Hg Hg O Lu O Hg Lu O O Lu O Hg", "tags": "000100110111100000111011001101010000010101100100101111111100111110000000112212212121222121111221222222112111122221221122112121122211211112121112111111111111111111", "positions_angstrom": [[3.497, 2.172, 6.218], [4.709, 10.22, 8.545], [0.591, 2.062, 8.58], [7.387, 2.51, 9.003], [2.102, 1.363, 6.228], [1.678, 7.81, 5.12], [0.68, -0.027, 11.36], [1.606, 7.151, 13.47], [9.574, 1.588, 8.236], [8.657, 0.672, 10.567], [6.981, 3.925, 9.565], [8.322, 5.712, 11.358], [5.774, 3.772, 10.598], [1.025, 2.388, 5.563], [9.637, 4.157, 6.311], [4.038, 8.484, 5.772], [7.383, 0.137, 8.187], [5.687, 0.768, 6.378], [4.902, 8.061, 10.854], [0.928, 7.826, 14.832], [9.37, 6.681, 10.502], [10.448, 8.305, 8.853], [4.449, 1.023, 9.509], [8.264, 4.446, 10.384], [1.365, 6.654, 7.501], [8.922, 6.267, 7.932], [7.712, 8.203, 9.172], [2.351, 7.807, 9.79], [2.509, 8.99, 5.878], [9.015, 9.007, 11.93], [2.26, 10.498, 5.353], [3.018, 0.869, 10.249], [4.19, 7.248, 8.149], [8.236, 1.189, 9.055], [9.948, 6.637, 5.585], [6.011, 10.142, 7.519], [7.526, 5.428, 5.891], [3.906, 7.297, 9.725], [5.747, 3.474, 6.293], [4.622, 6.34, 13.092], [4.978, 2.168, 6.833], [8.938, 5.573, 12.8], [0.848, 2.209, 10.155], [4.911, 2.234, 8.476], [9.001, 5.64, 6.44], [6.796, 6.359, 11.505], [5.216, 6.1, 6.253], [1.629, 1.094, 7.777], [1.7, 1.254, 11.151], [0.963, 3.523, 7.94], [5.162, 6.507, 11.641], [9.068, 7.427, 9.042], [5.66, 2.537, 11.641], [3.191, 2.624, 13.52], [5.704, 8.206, 15.87], [4.175, 5.873, 10.459], [9.849, 8.18, 14.732], [2.006, 1.931, 12.562], [6.573, 4.87, 8.346], [2.074, 9.091, 7.431], [7.021, 2.427, 12.442], [5.508, 1.124, 10.754], [9.512, 0.694, 13.308], [4.342, 2.918, 12.408], [9.584, 0.045, 11.845], [6.244, 4.941, 6.739], [4.938, 7.596, 6.781], [1.471, 7.997, 8.426], [6.199, 8.6, 7.053], [1.042, 6.544, 5.902], [1.518, 5.007, 5.618], [0.704, 3.779, 6.338], [9.933, 9.282, 19.284], [6.429, 5.56, 18.0], [6.464, 6.834, 21.669], [9.964, 4.311, 21.479], [6.462, 4.106, 19.376], [8.213, 5.719, 21.961], [8.209, 9.598, 23.415], [9.97, 7.883, 17.729], [6.463, 4.31, 21.478], [1.492, 9.316, 14.991], [2.963, 6.833, 21.671], [9.851, 10.598, 17.713], [4.712, 5.72, 21.961], [1.212, 0.471, 21.947], [8.216, 7.159, 23.481], [8.212, 2.938, 19.578], [9.962, 1.59, 21.661], [2.769, 4.005, 14.183], [10.019, 5.387, 17.894], [6.419, 2.739, 17.794], [8.126, 8.159, 19.422], [4.71, 9.599, 23.419], [4.713, 7.158, 23.484], [1.252, 5.474, 19.792], [6.46, 9.562, 21.466], [4.711, 4.345, 23.43], [9.963, 6.836, 21.659], [4.711, 1.903, 23.476], [9.963, 9.565, 21.464], [6.464, 8.308, 23.052], [4.616, 6.657, 18.094], [4.739, 2.938, 19.719], [2.963, 9.56, 21.465], [8.262, 6.62, 18.033], [9.986, 4.062, 19.411], [9.947, 2.705, 17.764], [3.04, 2.642, 17.845], [1.212, 5.719, 21.96], [9.963, 8.307, 23.046], [1.214, 4.345, 23.432], [1.212, 1.902, 23.478], [4.797, 8.18, 19.47], [2.963, 8.308, 23.052], [2.962, 1.586, 21.66], [6.494, 8.046, 17.36], [4.757, 1.554, 18.303], [9.963, 3.052, 23.059], [6.462, 3.052, 23.058], [1.202, 2.949, 19.566], [1.245, 1.522, 18.053], [8.211, 4.345, 23.434], [4.753, 6.828, 15.956], [2.961, 4.309, 21.476], [4.644, 5.446, 19.811], [1.172, 8.187, 19.584], [4.711, 0.47, 21.946], [1.208, 7.158, 23.482], [6.462, 1.586, 21.663], [8.138, 1.478, 18.136], [2.955, 4.079, 19.351], [8.212, 1.903, 23.48], [2.947, 9.295, 19.342], [1.189, 10.704, 19.697], [8.262, 5.467, 19.783], [2.925, 7.93, 17.85], [1.211, 9.598, 23.418], [1.221, 6.748, 18.091], [8.212, 0.473, 21.946], [8.242, 10.696, 19.785], [6.443, 10.756, 17.915], [6.464, 9.328, 19.312], [2.962, 3.052, 23.056], [4.781, 9.487, 15.84], [8.251, 5.783, 15.974], [1.159, 1.231, 16.054], [6.722, 8.209, 14.635], [4.695, 10.706, 19.827], [8.248, 6.919, 14.287], [6.971, 9.134, 10.948], [7.538, 2.012, 14.285], [1.429, 6.73, 15.903], [10.087, 10.541, 15.41], [3.814, 1.552, 14.527], [9.097, 3.939, 16.11], [3.203, 5.94, 14.636], [8.435, 1.505, 15.981], [3.046, 10.687, 17.832], [3.029, 10.55, 15.663], [2.977, 5.402, 17.799], [0.347, 7.637, 11.889]]}, "run_times": ["melt and quench of 2 cells with the learned potential PET-MAD, 64 runs (162 atoms): 2,402 to 5,779 s each on 4 vCPUs (AMD EPYC, Intel Xeon).", "r²SCAN relaxation, 122 runs (162 atoms): 155 to 1,559 s each on 16 vCPUs (AMD EPYC, Intel Xeon).", "HSE06 single point, 3 runs (162 atoms): 502 to 911 s each on 16 vCPUs (AMD EPYC, Intel Xeon)."]}